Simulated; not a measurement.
{"formula": "AgPbCdO4", "space_group": "Imma", "property": "relaxed structure and formation energy", "method": {"name": "r²SCAN", "program": "dft", "known_error": "On oxides and halides in our tests, it missed measured formation enthalpies by 0.07 eV per atom and volumes by 1% on average. Its competing phases and elements may have used any of our builds. Put on one zero, their energies agreed within 0.13 meV per atom in nine of ten, but about one magnetic run in fifty ended in another state."}, "notes": ["A learned potential took the relaxation's first steps, and DFT finished it. No distortion of lower symmetry was looked for, except any that an order of spins or orbitals brings, so the crystal may be unstable against one.", "The values with spin–orbit coupling rest on a further run, with no atom moved and the spins started along c. All the others leave it out. In our tests on four compounds of Pb, formation energies lay 0.12 eV per atom below measured enthalpies on average without the coupling, and 0.03 below with it.", "The hull is built from a list of measured and predicted phases of these elements, in the same method. Most of those were relaxed by a learned potential and then loosely by DFT, which in a few left the potential's cell as it was.", "In our tests the cohesive energies of 22 transition metals missed by 0.4 eV per atom on average, and a compound carries its elements' errors in proportion.", "Without spin–orbit coupling, which lowers free atoms of Tl, Pb, Bi and Po, the cohesive energy is too high.", "A label such as O1 counts that element's sites, in the structure's order.", "The formation energy is relative to fcc Ag, fcc Pb, hcp Cd and O₂ molecules.", "Our list of phases has no other structure of this formula, so none was compared.", "Without a U, r²SCAN can turn an insulating oxide or halide with moments into a metal.", "r²SCAN can give a metal moments that are too large, or that the real one lacks, and can choose the wrong order."], "caution": "Some of these results are doubtful; see the notes after them.", "structure": {"cell": {"a": 6.297, "b": 6.554, "c": 10.013}, "sites": [["Ag", "4c", 0.25, 0.25, 0.25], ["Pb", "4a", 0, 0, 0], ["Cd", "4e", 0, 0.25, 0.6522], ["O", "8h", 0, 0.0261, 0.2198], ["O", "8i", 0.2295, 0.25, 0.9868]], "relaxed_in": "r²SCAN", "before_relaxation": {"source": "a calculated one from the Alexandria database", "space_group": "Imma", "cell": {"a": 6.475, "b": 6.645, "c": 10.098}, "sites": [["Ag", "4c", 0.25, 0.25, 0.25], ["Pb", "4a", 0, 0, 0], ["Cd", "4e", 0, 0.25, 0.6513], ["O", "8h", 0, 0.0309, 0.2224], ["O", "8i", 0.2276, 0.25, 0.985]]}}, "values": {"formation_energy_eV_per_atom": -0.786, "energy_above_hull_meV_per_atom": 61, "cohesive_energy_eV_per_atom": 3.37, "band_gap_eV": 0.0, "states_at_fermi_level_per_eV_per_atom": null, "unenhanced_sommerfeld_coefficient_mJ_per_K2_per_mol_of_atoms": null, "density_g_per_cm3": 7.9, "volume_Å3_per_atom": 14.76, "magnetic_order": "antiferromagnetic", "kind_of_order_is_decided_in_this_method": true, "net_moment_μB_per_formula_unit": 0.0, "formation_energy_with_spin_orbit_eV_per_atom": -0.75, "band_gap_with_spin_orbit_eV": 0.0, "states_at_fermi_level_with_spin_orbit_per_eV_per_atom": null, "dimensions_of_bonding": 3, "is_polar": false, "nearest_neighbours_Å": {"Ag–O": 2.17, "Pb–O": 2.19, "Cd–O": 2.2}, "neighbours": {"Ag": "6 O (4 at 2.17 and 2 at 2.64 Å) [AgO₆ octahedron, uneven bonds, angles 80 to 100°]", "Pb": "6 O (4 at 2.19 and 2 at 2.21 Å) [PbO₆ octahedron, angles 83 to 97°]", "Cd": "4 O (2 at 2.20 and 2 at 2.22 Å) [CdO₄ tetrahedron, angles 101 to 111°]", "O1": "2 Ag at 2.17 Å, 1 Pb at 2.21 Å and 1 Cd at 2.22 Å", "O2": "2 Pb at 2.19 Å, 1 Cd at 2.20 Å and 1 Ag at 2.64 Å"}, "shortest_distances_of_other_pairs_Å": {"Ag–Ag": 3.15, "Pb–Pb": 3.28, "Ag–Pb": 3.38, "Cd–Cd": 3.71, "Ag–Cd": 3.77, "Pb–Cd": 3.85}, "lowest_mixture_of_other_formulas": [{"formula": "PbCdO3", "space_group": "R-3", "share_of_atoms": 0.714, "formation_energy_eV_per_atom": -1.124, "structure_is_by_analogy": true}, {"formula": "AgO", "space_group": "P2_1/c", "share_of_atoms": 0.286, "formation_energy_eV_per_atom": -0.156, "structure_is_from": "the Materials Project"}], "energy_above_that_mixture_meV_per_atom": 61}, "notes_on_the_results": {"notes": ["Through its 6 O, Ag shares edges with 2 Ag and 4 Pb, and corners with 6 Cd. Through its 6 O, Pb shares edges with 4 Ag and 2 Pb, and corners with 6 Cd. Through its 4 O, Cd shares corners with 6 Ag and 6 Pb.", "In its magnetic order, a distortion shifts atoms by up to 0.02 Å, which is averaged out in the structure that is given.", "It has no gap, as the valence and conduction bands overlap, by at least 0.08 eV.", "With spin–orbit coupling it has no gap, as the valence and conduction bands overlap by at least 0.09 eV. Without it there is none, as they overlap by at least 0.08 eV. The two overlaps come from different k-points, so a change in them needn't all be the coupling's.", "No value is given for the states at the Fermi level or the Sommerfeld coefficient, since the states vary too steeply with energy there for an average to describe them."]}, "run_times": {"relaxation_and_ground_state": ["The learned potential PET-MAD, first guess at the structure, which DFT may not use (14 atoms): 17 s on 4 vCPUs (AMD EPYC).", "r²SCAN single point, 3 runs (14 atoms): from 7 s (128 k-points, light settings) to 11 s (128 k-points, spin-polarised, light settings) on 4 vCPUs (AMD EPYC), summing to 26 s.", "r²SCAN single point, 13 runs (spin-polarised): from 8 s (14 atoms, 128 k-points, light settings) to 43 s (28 atoms, 256 k-points) on 16 vCPUs (AMD EPYC), summing to 3.2 min.", "r²SCAN relaxation, 3 runs (spin-polarised): from 13 s (14 atoms, 200 k-points, 7 steps) to 97 s (28 atoms, 96 k-points, 6 steps) on 16 vCPUs, summing to 2.5 min.", "r²SCAN single point with band energies, 3 runs (28 atoms, 256 k-points, spin-polarised): from 2.3 min (bands at 9 k-points) to 3.8 min (bands at 150 k-points) on 16 vCPUs (Intel Xeon), summing to 8.7 min.", "r²SCAN single point with density of states (28 atoms, 63 k-points, 504-point k-mesh for the density of states, spin-polarised): 75 s on 16 vCPUs (AMD EPYC).", "r²SCAN+SOC single point with density of states (28 atoms, 63 k-points, 504-point k-mesh for the density of states): 7.7 min on 16 vCPUs (Intel Xeon).", "r²SCAN+SOC single point with band energies (28 atoms, 63 k-points, bands at 14 k-points): 73 s on 16 vCPUs (Intel Xeon).", "Together these used 6.6 vCPU-hours."]}}